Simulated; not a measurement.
{"formula": "Cs4Rb2BiSb", "space_group": "P-6m2", "property": "Mössbauer parameters", "of": {"nucleus": "121Sb"}, "method": {"name": "r²SCAN+rVV10", "program": "dft", "known_error": "In our tests its isomer shifts missed 16 measured ones by 0.5 mm/s on average, and its quadrupole couplings missed 83 measured ones of various elements, three of them Sb's, by 10% in the median."}, "notes": ["The parameters are for atoms at rest. Velocities are for the γ ray of 37.13 keV. The coupling is eQVzz, for the ground level's tabulated quadrupole moment Q of −543 mb (Stone, IAEA, INDC(NDS)-0833, 2021).", "The isomer shift is against InSb, from the density at the nucleus by a straight line that is fitted to the measured shifts of 16 sites. In our tests that line put InSb itself at +0.47 mm/s, and not at zero. How well it ranks similar crystals hasn't been tested.", "Spin–orbit coupling is left out, which can move the gradients at and beside Bi and Sb. In our tests it moved some heavy elements' by next to nothing, and Bi's in Bi₂Se₃ by over half.", "The remaining notes are on the crystal's structure and ground state.", "The ground state's two gaps alone don't show whether spin–orbit coupling has inverted the bands.", "Without spin–orbit coupling, the gap in r²SCAN+rVV10 of a compound of Pb, Bi or Po can be far wider than the real one, as it is in PbTe and Bi₂Te₃.", "With spin–orbit coupling a gap in r²SCAN+rVV10 is usually too narrow, unless the bands are inverted, so it needn't be nearer the real one than the gap without."], "structure": {"cell": {"a": 6.412, "c": 11.832}, "sites": [["Cs", "2g", 0, 0, 0.336], ["Cs", "2h", "1/3", "2/3", 0.1677], ["Rb", "1e", "2/3", "1/3", 0], ["Rb", "1f", "2/3", "1/3", 0.5], ["Bi", "1a", 0, 0, 0], ["Sb", "1d", "1/3", "2/3", 0.5]], "relaxed_in": "r²SCAN+rVV10", "starting_structure": "a calculated one from the Open Quantum Materials Database"}, "values": {"sites": {"Sb": {"isomer_shift_mm_per_s": 0.72, "quadrupole_coupling_mm_per_s": -0.2, "Vzz_1e21_V_per_m2": 0.46, "asymmetry": 0, "Vzz_axis": "along c (towards a neighbouring Cs)"}}}, "ground_state": {"method": "r²SCAN+rVV10", "program": "dft", "energy_above_hull_meV_per_atom": 16, "magnetic_order": "none"}, "notes_on_the_results": {"notes": ["By Löwdin's projections, Sb's valence shell holds 1.68 s and 4.19 p electrons, of which the p orbital along the axis of Vzz holds 1.37 electrons, and the two across it 1.41 each on average. These counts move charge from anions to cations, so they compare only between sites with like neighbours, and to about 0.03 electron. In our tests an imbalance of under 0.2 electron followed the gradient poorly. In a few test crystals an s electron was worth about −19 mm/s of shift, and a p electron +1."]}, "run_times": {"this_property": ["r²SCAN+rVV10 single point with electric field gradients (8 atoms, 144 k-points): 39 s on 4 vCPUs (Intel Xeon).", "r²SCAN+rVV10 single point (8 atoms, 144 k-points): 52 s on 4 vCPUs (Intel Xeon).", "Together these used 6.1 vCPU-minutes."]}}